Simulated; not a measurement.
{"formula": "HfPd14Zn", "space_group": "P4/mmm", "property": "Bader charges", "method": {"name": "r²SCAN, with Bader's analysis of the density", "program": "our DFT code", "known_error": "In our tests on over 100 crystals, our DFT code's and VASP's mean charges of an element differed by 0.01 e in the median, and by about 0.3 e at most, in perchlorates, where our DFT code's match a calculation with all the electrons."}, "notes": ["Sites are numbered by element in the order of the structure's list, and are given only where an element's atoms differ by 0.05 e or more.", "A Bader charge is not an oxidation state: in a salt it's usually smaller, and in an alloy it also counts how the atoms share the space.", "Our own script averages the atoms' charges, and gives any maximum of the density on a bond between two like atoms of a non-metal or metalloid to those atoms.", "Electrons between the atoms, as in an electride, count as an atom's unless the density has a maximum there.", "The values leave out spin–orbit coupling."], "values": {"mean_charges_e": {"Hf": 1.87, "Pd": -0.18, "Zn": 0.6}, "charges_of_unlike_sites_e": {"Pd1": 0.0, "Pd2": -0.05, "Pd3": -0.06, "Pd4": -0.32, "Pd5": -0.21}, "mean_basin_volumes_Å3": {"Hf": 11.9, "Pd": 15.6, "Zn": 11.3}}, "structure": {"cell": {"a": 5.573, "c": 7.77}, "sites": [["Hf", "1a", 0, 0, 0], ["Pd", "1b", 0, 0, 0.5], ["Pd", "1d", 0.5, 0.5, 0.5], ["Pd", "2e", 0, 0.5, 0.5], ["Pd", "2f", 0, 0.5, 0], ["Pd", "8r", 0.2507, 0.2507, 0.2463], ["Zn", "1c", 0.5, 0.5, 0]], "relaxed_in": "r²SCAN", "starting_structure": "a calculated one from the Alexandria database"}, "ground_state": {"method": "r²SCAN", "program": "our DFT code", "energy_above_hull_meV_per_atom": 26, "magnetic_order": "none"}, "run_times": {"this_property": ["Our DFT code, r²SCAN single point with Bader charges (16 atoms, 864 k-points): 24 s on 16 vCPUs (AMD EPYC)."]}}